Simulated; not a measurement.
{"formula": "LiCr2PaO8", "space_group": "I-4m2", "property": "altermagnetism and spin splitting", "method": {"name": "r²SCAN", "program": "dft", "known_error": "Its classing of a given order agreed with a second analysis for all 137 antiferromagnets in our tests, so it is as sure as the calculated order and structure."}, "notes": ["The values leave out spin–orbit coupling.", "The remaining notes are on the crystal's structure and ground state.", "Few compounds of Pa have been made, so a missing competing phase is likelier than usual.", "r²SCAN can choose the wrong magnetic order, or give one to a crystal that really has none."], "caution": "The crystal's structure or ground state is in some doubt; see the notes after the results.", "structure": {"cell": {"a": 6.917, "c": 6.383}, "sites": [["Li", "2a", 0, 0, 0], ["Cr", "2b", 0, 0, 0.5], ["Cr", "2c", 0, 0.5, 0.25], ["Pa", "2d", 0, 0.5, 0.75], ["O", "8i", 0.2018, 0, 0.3357], ["O", "8i", 0.3146, 0, 0.911]], "relaxed_in": "r²SCAN", "starting_structure": "a calculated one from the Alexandria database"}, "values": {"is_altermagnet": false, "largest_spin_moment_within_a_sphere_μB": 1.38}, "ground_state": {"method": "r²SCAN", "program": "dft", "energy_above_hull_meV_per_atom": 85, "magnetic_order": "antiferromagnetic"}, "notes_on_the_results": {"notes": ["In the calculated order, spins are opposed in all of the Cr1–Cr1 pairs at 5.84 Å and in none at 6.38 Å. An element's sites are numbered as they come in the structure. The real crystal's pattern can be another.", "It isn't an altermagnet, since a translation takes one spin's atoms to the other's, which makes the two spins' bands the same at every k-point. None of the orders that were searched is one.", "The remaining notes are on the crystal's structure and ground state.", "Without a U, the gap in r²SCAN of a compound with moments on an open d shell can be several times too narrow."]}}